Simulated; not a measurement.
{"formula": "Fe2In2O7", "space_group": "Fd-3m", "property": "magnetic ground state among collinear orders", "method": {"name": "r²SCAN+U (U = 2.5 eV on Fe)", "program": "dft", "known_error": "On oxides and halides with a U in our tests, it told rightly whether a magnet has a net moment or is an antiferromagnet in 158 of 184, missed measured ordered moments by 0.3 μB on average, and gave an order to 10 of 11 that really have none. Its competing phases and elements may have used any of our builds. Put on one zero, their energies agreed within 0.13 meV per atom in nine of ten, but about one magnetic run in fifty ended in another state."}, "notes": ["The moments are spins alone, and a site's is that within a sphere whose radius is about 0.4 of its atom's shortest bond.", "A label such as O1 counts that element's sites, in the structure's order.", "The polarisation is averaged over about 0.1 eV."], "caution": "Some of these results are doubtful; see the notes after them.", "values": {"magnetic_order": "ferromagnetic", "kind_of_order_is_decided_in_this_method": false, "net_moment_μB_per_formula_unit": 8.0, "magnetisation_T": 0.78, "site_moments_μB": {"Fe": 3.56, "O1": 0.05}, "spin_polarisation_at_fermi_level_percent": 100, "whole_band_gap_of_the_insulating_spin_eV": 1.43, "list_of_orders": [{"order": "parallel spins", "energy_meV_per_magnetic_atom": 0}, {"order": "spins opposed in 1/4 of the Fe–Fe pairs at 3.48 Å and half at 6.02 Å", "energy_meV_per_magnetic_atom": 27}, {"order": "spins opposed in 1/3 of the Fe–Fe pairs at 3.48 Å and 2/3 at 6.02 Å", "energy_meV_per_magnetic_atom": 59}, {"order": "spins opposed in 2/3 of the Fe–Fe pairs at 3.48 Å and 1/3 at 6.02 Å", "energy_meV_per_magnetic_atom": 76}]}, "structure": {"origin_choice": 2, "cell": {"a": 9.836}, "sites": [["Fe", "16c", 0, 0, 0], ["In", "16d", 0.5, 0.5, 0.5], ["O", "8b", 0.375, 0.375, 0.375], ["O", "48f", 0.3338, 0.125, 0.125]], "relaxed_in": "r²SCAN+U (U = 2.5 eV on Fe)", "starting_structure": "a guess, made by putting other elements into another crystal's structure, and relaxing or resizing it with learned potentials"}, "ground_state": {"method": "r²SCAN+U", "program": "dft", "energy_above_hull_meV_per_atom": 113}, "notes_on_the_results": {"notes": ["By their coarse meshes of k-points, the list's energies can be several meV off.", "The magnetic order is undecided, since the lowest states are too close to rank with confidence. One of them has opposed spins and no net moment, and the values are for another.", "This is the lowest state found from six collinear starts. The list's distances and energies, per Fe, are from rougher runs with fewer k-points, on the structure relaxed from parallel spins. With the two compared states relaxed and with the full k-points, the best other state lies 2.7 meV per Fe higher. The list leaves out further states, from +98 up.", "The Fe ions lie on a symmetry axis and, by a rough count from the net moment, may have their d level partly filled, and no run started from a Jahn–Teller distortion that alternates from ion to ion. So r²SCAN+U could have missed a gap that needs such a distortion, or an order of the orbitals or charges.", "The electrons with a U may settle in several states, and this is the lowest that a search found in this cell.", "It is a half-metal, with its gap in the minority spin.", "The crystal comes out as a metal with its U, which suits insulators: a U favours moments, and an order of charges or orbitals that would open a gap can be missed."]}}